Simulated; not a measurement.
{"formula": "Hf2Nb3P2", "space_group": "C2/m", "property": "plasma frequency and Fermi velocity", "method": {"name": "r²SCAN", "program": "The DFT code and BoltzTraP2 26.3.1", "known_error": "In our tests on 28 metals, its plasma frequencies missed the measured ones by 13% in the median and were mostly too high, most of all in the magnets Fe and FeSn, at 1.7 and 2.6 times the measured."}, "notes": ["BoltzTraP2 interpolated the bands from 1418 irreducible k-points. The sums over the Fermi surface are at 300 K, without spin–orbit coupling. The plasma frequency is Drude's, unscreened. All electrons are taken to have one mean free path λ, which isn't calculated. Correlations that make electrons heavier are left out."], "structure": {"cell": {"a": 9.94, "b": 3.56, "c": 7.413, "beta": 112.26}, "sites": [["Hf", "4i", 0.3642, 0, 0.1956], ["Nb", "2a", 0, 0, 0], ["Nb", "4i", 0.1285, 0, 0.4396], ["P", "4i", 0.3341, 0, 0.7834]], "relaxed_in": "r²SCAN", "starting_structure": "a calculated one from the Alexandria database"}, "values": {"plasma_frequency_eV": 3.28, "rms_fermi_velocity_1e5_m_per_s": 3.99, "resistivity_times_mean_free_path_1e-16_ohm_m2": 19.4, "lowest_plasma_frequency_eV": 3.24, "highest_plasma_frequency_eV": 3.32, "resistivity_times_mean_free_path_along_best_axis_1e-16_ohm_m2": 17.7, "resistivity_times_mean_free_path_along_worst_axis_1e-16_ohm_m2": 20.5}, "ground_state": {"method": "r²SCAN", "program": "dft", "energy_above_hull_meV_per_atom": 100, "magnetic_order": "none"}, "notes_on_the_results": {"notes": ["The plasma frequency is 3.32 eV at 21° from the normal to the ab plane, 3.27 along b and 3.24 at 7° from [10−1], with a root mean square of 3.28. On their own k-mesh, these sums have 0.45 states per eV and atom at the Fermi level.", "The resistivity times λ is 17.7 × 10⁻¹⁶ Ω m² at 11° from [101], 20.2 at 7° from [10−1] and 20.5 along b, with a harmonic mean of 19.4."]}, "run_times": {"this_property": ["r²SCAN single point with band energies, 5 runs (7 atoms, 432 k-points): from 6 s (bands at 198 k-points) to 27 s (bands at 320 k-points) on 16 vCPUs, summing to 60 s.", "BoltzTraP2, band interpolation and Boltzmann transport, 3 runs (7 atoms): from 3 s (4 bands, 198 irreducible k-points) to 11 s (5 bands, 1,418 irreducible k-points) on 4 vCPUs (AMD EPYC), summing to 18 s.", "Together these used 17 vCPU-minutes."]}}